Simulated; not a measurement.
{"formula": "CuAl2", "space_group": "I4/mcm", "property": "relaxed structure and ground state", "method": {"name": "r²SCANh", "program": "dft", "in_general": "The crystal is relaxed with density functional theory in a plane-wave PAW code, using r²SCANh, a hybrid of r²SCAN with a tenth of exact exchange, with spin. DFT starts from a learned potential's guess (PET-MAD or PET-OMat) where that lies near the starting structure, and from the starting structure too where the guess goes far. A few collinear magnetic orders are tried wherever a moment survives, and the relaxation keeps the starting symmetry unless such an order lowers it. All this is at 0 K, for perfectly ordered crystals, without zero-point energy, spin–orbit coupling, a Hubbard U or long-range dispersion forces. Here r²SCAN relaxes each crystal first and searches its magnetic orders. r²SCANh then relaxes it again on a coarser k-mesh, and its energy is corrected to the usual mesh by the change that r²SCAN shows between the two. That leaves an error of about 2 meV per atom in an insulator, and up to 20 in a metal. Where both functionals give a crystal no moments and a gap of over 0.15 eV, and r²SCAN shows that the coarser mesh displaces its structure, that is corrected in the same way."}, "notes": ["r²SCANh began from r²SCAN's result, and ran on a coarser k-mesh. Its energy is corrected to the usual mesh by the change that r²SCAN shows between the two, which in a metal leaves it uncertain by 5 to 20 meV per atom."], "structure": {"cell": {"a": 6.036, "c": 4.731}, "sites": [["Cu", "4a", 0, 0, 0.25], ["Al", "8h", 0.1596, 0.6596, 0]], "relaxed_in": "r²SCANh", "starting_structure": "a measured one from the Crystallography Open Database", "before_relaxation": {"space_group": "I4/mcm", "cell": {"a": 6.067, "c": 4.877}, "sites": [["Cu", "4a", 0, 0, 0.25], ["Al", "8h", 0.1581, 0.6581, 0]]}}, "values": {"volume_Å3_per_atom": 14.36, "density_g_per_cm3": 4.53, "formation_energy_eV_per_atom": -0.163, "band_gap_eV": 0.0, "magnetic_order": "none"}, "measured": ["Measured at an unlisted temperature: a = 6.067 Å and c = 4.877 Å (Meetsma et al., Journal of Solid State Chemistry, 1989; COD 9012196). The relaxed volume is 4.0% smaller. In the measured cell, the relaxed fractional coordinates put every atom within 0.02 Å of its measured place."], "notes_on_the_results": {"notes": ["Relaxed CuAl₂: space group I4/mcm, 6 atoms in the primitive cell, 14.36 Å³ per atom, 4.53 g/cm³", "Neighbours: Cu has 2 Cu at 2.37 Å and 8 Al at 2.56 Å. Al has 4 Cu at 2.56 Å and 7 Al (1 at 2.72, 2 at 2.82 and 4 at 3.05 Å).", "Formation energy: −0.163 eV per atom, from fcc Cu (space group Fm-3m) and fcc Al (space group Fm-3m).", "Magnetism: no moments. No lower state with moments came from a search in r²SCAN.", "r²SCAN had relaxed the crystal to 14.40 Å³ per atom.", "Band gap (r²SCANh): none, so it is a metal."]}, "run_times": {"this_calculation": ["r²SCAN single point, 7 runs (6 atoms): from 4 s (5×5×5 k-mesh) to 10 s (11×11×11 k-mesh) on 4 vCPUs (Intel Xeon), summing to 49 s.", "r²SCAN relaxation (6 atoms, 8×8×8 k-mesh, 6 steps): 8 s on 4 vCPUs (Intel Xeon).", "r²SCAN relaxation (6 atoms, 11×11×11 k-mesh, 7 steps): 7 s on 16 vCPUs (Intel Xeon).", "r²SCANh relaxation (6 atoms, 5×5×5 k-mesh, 4 steps): 65 s on 16 vCPUs (Intel Xeon).", "Together these used 23 vCPU-minutes."]}}